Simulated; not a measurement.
{"formula": "BaMgAsF", "space_group": "P4/nmm", "property": "point defect", "of": {"defect": "F vacancy"}, "method": {"name": "HSE06 supercell at one k-point, with the atoms held where r²SCAN left them after a search in PBEsol, and corrected for its size", "program": "VASP 6.6.1, with our DFT code for the band gap and the permittivities, and pydefect 0.10.1 for the correction", "known_error": "Seven anion vacancies' levels were 0.5 eV from measured ones on average."}, "notes": ["Charges from +1 to −1 were calculated, in a supercell of 48 atoms whose images lie 9.8 Å apart. There, at one mean-value k-point, away from Γ, VASP relaxed five defect structures with PBEsol, and then, with r²SCAN, the best at each charge that the defect held. A relaxation stops, often at its first step in the second functional, once it is predicted to gain under 4 meV more in the first or 8 meV in the second, and that gain is counted. One that runs out of steps may have up to 50 meV left. The size correction (after Kumagai and Oba) uses a static permittivity of 13.1 to 13.7 by axis.", "The remaining notes are on the crystal's structure and ground state.", "The gap in r²SCAN is typically 20 to 30% too narrow, by our tests."], "caution": "Some of these results are doubtful; see the notes after them.", "structure": {"origin_choice": 2, "cell": {"a": 4.397, "c": 9.608}, "sites": [["Ba", "2c", 0.25, 0.25, 0.346], ["Mg", "2a", 0.75, 0.25, 0], ["As", "2c", 0.25, 0.25, 0.8401], ["F", "2b", 0.75, 0.25, 0.5]], "relaxed_in": "r²SCAN", "starting_structure": "a calculated one, made by putting other elements into a structure from the Materials Project or the Crystallography Open Database and relaxing it with the learned potential PET-OMat"}, "values": {"host_band_gap_eV": 2.2, "stable_charges": [1, 0], "transition_levels": [{"charges": "+1/0", "above_valence_band_eV": null, "below_conduction_band_eV": null}]}, "ground_state": {"method": "r²SCAN", "program": "our DFT code", "energy_above_hull_meV_per_atom": 0, "magnetic_order": "none"}, "notes_on_the_results": {"notes": ["VASP then ran HSE06 on three of the defect's structures and on the perfect cell, with the atoms held. Those are the states that were stable in r²SCAN or might become so, and the hybrid hasn't tested any other charge. The valence-band top is the perfect cell's highest level, moved by r²SCAN's step from its k-point to the true top, and the gap of 2.2 eV is HSE06's by our DFT code.", "A carrier that is widely spread in r²SCAN isn't shown to be localised in the hybrid. In so small a cell its exchange with itself and the size correction then make its level too deep, so that isn't settled.", "As the Fermi level rises through the gap, the defect's charge goes from +1 to 0. (+1/0) isn't settled, and came out 1.81 eV above the valence-band top and 0.39 eV below the conduction-band bottom. No negative state was found to be stable in the gap.", "Counting from the valence-band top, the study from r²SCAN's energies, in the same gap, has (+1/0) not settled.", "At a charge of +1, its 4 nearest Ba (at first 2.65 Å away) move about 0.2 Å outwards, and its 4 nearest F (at first 3.11 Å away) move about 0.15 Å inwards. At a charge of 0, with one unpaired electron and 89% of the atoms' spin on four Ba, its 4 nearest Ba (at first 2.65 Å away) move about 0.05 Å outwards, and its 4 nearest F (at first 3.11 Å away) move by under 0.05 Å on average.", "At a charge of 0 the structure wasn't relaxed in the hybrid, and may spread the electron too far in so polar a crystal, so its level may be deeper."]}, "run_times": {"this_property": ["Our DFT code, r²SCAN single point (8 atoms, 64 k-points): 8 s on 4 vCPUs (AMD EPYC).", "Our DFT code, HSE06 single point (8 atoms, 64 k-points): 23 s on 16 vCPUs (AMD EPYC).", "Our DFT code, r²SCAN single point with band energies (8 atoms, 147 k-points, bands at 4 k-points): 8 s on 4 vCPUs (AMD EPYC).", "Our DFT code, r²SCAN DFPT Γ-point phonons, permittivity and Born charges with their ground state (8 atoms, 72 k-points, further k-points of its own for the field's response): 32 s on 16 vCPUs (AMD EPYC).", "pydefect, finite-size charge corrections, 10 runs: 2 to 3 s each on 4 vCPUs, summing to 23 s.", "Its runs, timed or not, include those on the perfect crystal, and the semilocal search for the defect's structures."]}}